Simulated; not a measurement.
{"fragment": "OOH", "formula": "HO2", "covered_by": "O*, 10 in the cell, or 9.7 a nm²", "face": "Ir(111)", "about": "Part of a network of reactions for the thermal atomic layer deposition of Ir on itself. The slab was cut from the crystal at rev-vdW-DF2's lattice (a = 3.859 Å), and is 11.1 Å thick, with its lowest 67% of atoms held. In rev-vdW-DF2's tests of this slab with Cl, CO and an adatom, a finer k-mesh than the energies' moved an energy of adsorption by up to 0.02 eV (1.0%), a wider cell (where the site was the same) by 0.05 eV (2.3%), and more held layers by 0.06 eV (2.9%), where the percentages are of those energies' mean size.", "method": "Plane-wave PAW DFT in our DFT code. rev-vdW-DF2 made the structures and vibrations, from starts that learned potentials proposed, and r²SCAN+rVV10, optB88-vdW and RPBE are single points on those structures. optB88-vdW is close kin to rev-vdW-DF2, so their agreement shows little. RPBE has no dispersion, so it binds large fragments too weakly, to the slab and to each other. A star marks what is adsorbed. Energies are electronic, with no zero-point energy unless they say so. PET-MAD ran with D3 dispersion. The slab is Ir96, with its lowest 64 atoms held, in a cell of 1.03 nm² by 27.5 Å, with a dipole correction. Its k-mesh is 2×2 shifted for structures and 3×3 shifted for energies, which are extrapolated from a Gaussian smearing of 0.2 eV. Each energy had a search for lower electronic states. rev-vdW-DF2's also tested for a magnet, and the other methods have spin only where it found one. In a bond or a structure the slab's atoms are marked (s) and the layer's (l), and z is from the slab's highest atom under the layer alone. Atoms count as bonded within 1.22 times the sum of their covalent radii plus 0.1 Å, and hollows of different stacking aren't told apart. Wavenumbers are with the slab held still, so by the reduced mass the stretch of a bond to one of its atoms is too low, by up to about half where that atom is much the lighter. The layer is held still too, so the stretch of a heavy atom's bond to one of its light atoms can be several times too low. The layer's copies are spectators, and whatever the equation names is added to them. Every structure has that same count, which stay whole on the slab but are arranged anew, and its energy is taken against the layer alone, as its own search arranged it, which needn't be the lowest way. What is added can squeeze the spectators into the rest of a small cell, which can cost more than on a wide face at this coverage. Only a metal atom that is added, bare or in a complex, may bond to spectators, and not if one of its ligands is their like. Any other bond to one counts as another species, and so as another step. Whether such a layer would form, or last at a process's temperature, isn't tested here.", "the_layer_alone_in_rev-vdW-DF2": {"copies_by_their_bonds": {"O to 3 Ir": 10}}, "known_errors": ["Against 9 binding energies of H, O and small molecules on Ru, Rh and Ir, derived from measurements, the mean absolute error was 0.33 eV (29% of the mean size) in rev-vdW-DF2, 0.49 (43%) in r²SCAN+rVV10, 0.33 (29%) in optB88-vdW and 0.29 (25%) in RPBE. In rev-vdW-DF2, all of them were too strong. RPBE's error is mostly that of NH₃ and two alkanes, which it binds too weakly or not at all. In rev-vdW-DF2, 7 differences between them of over 0.2 eV (0.61 on average) were 25% off, and 100% had the right sign. So rev-vdW-DF2 missed our pass mark (0.2 eV and 25%, with differences under 50% off and 85% right in sign). Trends between faces are barely tested. No measured case had a halogen, a precursor or a large ligand, or was on Mo or a compound.", "That check is of clean faces. Among spectators only two values were checked, water's binding among O on Ru and CO's barrier to burning among O on Rh (with 0.44 of a layer, against the measured 0.5), and the mean absolute error was 0.18 eV (20% of the mean size) in rev-vdW-DF2, 0.33 (37%) in r²SCAN+rVV10, 0.18 (21%) in optB88-vdW and 0.27 (30%) in RPBE. These are too few for a pass.", "A lower arrangement may exist. A fragment that is no step's reactant has seldom had such a start.", "Of 161 random states and tops on covered faces, a search twice as long from another seed found one lower by over 0.1 eV for 29 (18%), by 1.12 eV at most, and only a higher one for 25. It found one for 1 of the 2 that had none.", "In 14 random cases with no spin in the narrower cells, VASP's r²SCAN+rVV10 gave the saddles' heights over their two ends within 0.008 eV of this program's on average (1.0% of their mean size), and 0.04 eV at worst."], "search": "The learned potential PET-MAD relaxed 72 starts, and then 32 changes to the lowest. Another learned potential relaxed the lowest again. DFT relaxed 5 of the proposed structures.", "reaction": "2 H2O(g) → OOH* + 1.5 H2(g)", "its_energy_eV": {"covered": {"rev-vdW-DF2": 3.66, "r²SCAN+rVV10": 3.73, "optB88-vdW": 3.56, "RPBE": 4.31, "range": "0.75 eV, 20% of their mean size (0.17 eV without RPBE)", "signs": "agree"}, "clean": {"rev-vdW-DF2": 3.24, "r²SCAN+rVV10": 3.35, "optB88-vdW": 3.14, "RPBE": 3.8}}, "rise_from_the_clean_face_eV": {"rev-vdW-DF2": 0.42, "r²SCAN+rVV10": 0.38, "optB88-vdW": 0.43, "RPBE": 0.52, "range": "0.14 eV, 32% of their mean size (0.05 eV without RPBE)", "signs": "agree"}, "in_rev-vdW-DF2": {"bonded": "O to 1 Ir", "bonded_on_the_clean_face": "O to 1 Ir", "bonds_to_the_slab_Å": {"O1–Ir(s)": [1.98]}, "own_bonds_Å": {"O1–O2": 1.44, "O2–H3": 0.98}, "bader_charge_e": -0.32, "bader_charges_e": {"O1": -0.38, "O2": -0.51, "H3": 0.57}, "work_function_eV": {"the_layer_alone": 6.36, "with_it": 6.32}, "wavenumbers_cm-1": "79 104 148 253 283 485 805 1306 3513", "to_the_nearest_spectators_Å": ["H3–O(l) 2.38", "O1–O(l) 2.98", "O2–O(l) 3.04"], "structure_Å": "O1 0.00 0.00 1.92; O2 -0.04 1.25 2.63; H3 0.91 1.37 2.86; Ir(s) -0.07 0.15 -0.05; O(l) 2.58 1.63 1.18; O(l) 0.01 -2.90 1.25; O(l) -2.71 1.72 1.25"}, "doubts": ["Some of these results are doubtful; see the notes after them."], "notes_on_the_results": {"doubts": ["In rev-vdW-DF2 4 of 6 starts of OOH* on the clean face didn't stay as they were. The lowest of those became OH* + O*, 2.50 eV below the given state, which may be short-lived."]}, "run_times": ["a search for a fragment's layers with the learned potential PET-MAD (114 atoms): 1,346 s on 16 vCPUs (AMD EPYC).", "anneals by molecular dynamics, and relaxations with a learned potential, and not DFT (106 atoms): 139 s on one shared H100.", "relaxations with a learned potential, and not DFT, 2 runs (106 to 109 atoms): 1 to 2 s each on one shared H100.", "rev-vdW-DF2 relaxation of a slab in our DFT code, 10 runs (106 to 109 atoms): 68 to 471 s each on 16 vCPUs (AMD EPYC, Intel Xeon).", "rev-vdW-DF2 single point on a slab in our DFT code, with a search for lower electronic states, 3 runs (106 to 109 atoms): 48 to 1,207 s each on 16 vCPUs (AMD EPYC, Intel Xeon).", "a search for a fragment's poses with the learned potential PET-MAD (99 atoms): 360 s on 16 vCPUs (AMD EPYC).", "a search for a fragment's poses among spectators with the learned potential PET-MAD (109 atoms): 591 s on 16 vCPUs (Intel Xeon).", "r²SCAN+rVV10 single point on a slab in our DFT code, with a search for lower electronic states, 2 runs (106 to 109 atoms): 218 to 225 s each on 16 vCPUs (AMD EPYC).", "optB88-vdW single point on a slab in our DFT code, with a search for lower electronic states, 2 runs (106 to 109 atoms): 71 to 258 s each on 16 vCPUs (AMD EPYC, Intel Xeon).", "RPBE single point on a slab in our DFT code, with a search for lower electronic states, 2 runs (106 to 109 atoms): 48 to 189 s each on 16 vCPUs (AMD EPYC, Intel Xeon).", "rev-vdW-DF2 force constants of an adsorbate by finite differences in our DFT code (109 atoms): 1,863 s on 16 vCPUs (Intel Xeon)."]}